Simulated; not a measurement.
{"formula": "Cu13MnGe3S16", "space_group": "P-43n", "property": "relaxed structure and formation energy", "method": {"name": "r²SCAN", "program": "dft", "known_error": "On magnetic metals in our tests, it missed measured formation enthalpies by 0.08 eV per atom and volumes by 2% on average. Its competing phases and elements may have used any of our builds. Put on one zero, their energies agreed within 0.13 meV per atom in nine of ten, but about one magnetic run in fifty ended in another state."}, "notes": ["A learned potential took the relaxation's first steps, and DFT finished it. No distortion of lower symmetry was looked for, except any that an order of spins or orbitals brings, so the crystal may be unstable against one.", "The hull is built from a list of measured and predicted phases of these elements, in the same method. Most of those were relaxed by a learned potential and then loosely by DFT, which in a few left the potential's cell as it was.", "In our tests the cohesive energies of 22 transition metals missed by 0.4 eV per atom on average, and a compound carries its elements' errors in proportion.", "The states at the Fermi level are averaged over about 0.1 eV.", "A label such as Cu1 counts that element's sites, in the structure's order.", "Our list of phases has no other structure of this formula, so none was compared.", "r²SCAN can give a metal moments that are too large, or that the real one lacks, and can choose the wrong order."], "structure": {"cell": {"a": 10.521}, "sites": [["Cu", "6c", 0.25, 0.5, 0], ["Cu", "8e", 0.2506, 0.2506, 0.2506], ["Cu", "12f", 0.2579, 0, 0], ["Mn", "2a", 0, 0, 0], ["Ge", "6d", 0.25, 0, 0.5], ["S", "8e", 0.377, 0.377, 0.377], ["S", "24i", 0.1225, 0.3734, 0.6283]], "relaxed_in": "r²SCAN", "before_relaxation": {"source": "a guess, made by putting other elements into another crystal's structure, and relaxing or resizing it with learned potentials", "space_group": "P-43n", "cell": {"a": 10.523}, "sites": [["Cu", "6c", 0.25, 0.5, 0], ["Cu", "8e", 0.2486, 0.2486, 0.2486], ["Cu", "12f", 0.2582, 0, 0], ["Mn", "2a", 0, 0, 0], ["Ge", "6d", 0.25, 0, 0.5], ["S", "8e", 0.3768, 0.3768, 0.3768], ["S", "24i", 0.1221, 0.3732, 0.6282]]}}, "values": {"formation_energy_eV_per_atom": -0.443, "energy_above_hull_meV_per_atom": 0, "cohesive_energy_eV_per_atom": 3.86, "band_gap_eV": 0.0, "states_at_fermi_level_per_eV_per_atom": 0.39, "unenhanced_sommerfeld_coefficient_mJ_per_K2_per_mol_of_atoms": 0.92, "density_g_per_cm3": 4.6, "volume_Å3_per_atom": 17.65, "magnetic_order": "antiferromagnetic", "kind_of_order_is_decided_in_this_method": true, "net_moment_μB_per_formula_unit": 0.0, "dimensions_of_bonding": 3, "is_polar": false, "nearest_neighbours_Å": {"Mn–S": 2.24, "Ge–S": 2.25, "Cu–S": 2.27}, "neighbours": {"Cu1 and Cu2": "4 S at 2.27 to 2.30 Å [CuS₄ tetrahedron]", "Cu3": "4 S (2 at 2.28 and 2 at 2.32 Å) and 1 Mn at 2.71 Å [CuS₄ tetrahedron, angles 104 to 113°]", "Mn": "4 S at 2.24 Å and 6 Cu at 2.71 Å [MnS₄ tetrahedron]", "Ge": "4 S at 2.25 Å [GeS₄ tetrahedron]", "S1": "1 Mn at 2.24 Å and 4 Cu (1 at 2.30 and 3 at 2.32 Å)", "S2": "1 Ge at 2.25 Å and 3 Cu (2 at 2.27 and 1 at 2.28 Å)"}, "shortest_distances_of_other_pairs_Å": {"Cu–Cu": 3.66, "Cu–Ge": 3.66}, "lowest_mixture_of_other_formulas": [{"formula": "Cu14Ge3S16", "space_group": "P-43n", "share_of_atoms": 0.5, "formation_energy_eV_per_atom": -0.389, "structure_is_by_analogy": true}, {"formula": "Cu3GeS4", "space_group": "I-42m", "share_of_atoms": 0.364, "formation_energy_eV_per_atom": -0.429, "structure_is_from": "Alexandria"}, {"formula": "Cu3S2", "space_group": "P-42_1m", "share_of_atoms": 0.076, "formation_energy_eV_per_atom": -0.267, "structure_is_by_analogy": true}, {"formula": "MnS", "space_group": "F-43m", "share_of_atoms": 0.061, "formation_energy_eV_per_atom": -1.12, "structure_is_from": "the Materials Project"}], "energy_above_that_mixture_meV_per_atom": -4}, "notes_on_the_results": {"notes": ["Through its 4 S, Cu1 shares corners with 8 Cu (Cu–S–Cu 107 to 110°) and 4 Ge. Through its 4 S, Cu2 shares corners with 9 Cu (Cu–S–Cu 107 to 110°), 1 Mn and 3 Ge. Through its 4 S, Cu3 shares an edge with 1 Mn, and corners with 10 Cu (Cu–S–Cu 107 to 112°) and 2 Ge. Through its 4 S, Mn shares edges with 6 Cu, and corners with 4 Cu. Through its 4 S, Ge shares corners with 12 Cu.", "The formation energy is relative to fcc Cu, antiferromagnetic δ-Mn (lower in r²SCAN than its usual form), diamond Ge and orthorhombic S₈.", "The MnS in the mixture lies 45 meV per atom below its usual form, which is in space group Fm-3m (COD 9008675).", "The relaxed crystal is itself among the listed phases, one built by analogy with a form of Cu₁₃Ge₃VS₁₆."]}, "run_times": {"relaxation_and_ground_state": ["The learned potential PET-OMat, first guess at the structure, which DFT may not use (66 atoms): 12 s on 4 vCPUs (AMD EPYC).", "r²SCAN single point, 19 runs: from 28 s (66 atoms, 3×3×3 k-mesh, spin-polarised, light settings) to 14 min (132 atoms, 32 k-points, spin-polarised, light settings) on 16 vCPUs (Intel Xeon), summing to 43 min.", "r²SCAN relaxation, 7 runs (66 atoms, spin-polarised): from 99 s (32 k-points, 4 steps) to 9.1 min (54 k-points, 5 steps) on 16 vCPUs, summing to 25 min.", "r²SCAN single point with band energies (66 atoms, 5×5×5 k-mesh, bands at 23 k-points, spin-polarised): 4.7 min on 16 vCPUs (Intel Xeon).", "Together these used 19 vCPU-hours."]}}